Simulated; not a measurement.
{"formula": "TlAgB2Br8", "space_group": "R-3", "property": "refractive index and optical absorption", "method": {"name": "r²SCAN+rVV10 by independent particles, moved to HSE06's gap, without excitons, local fields, phonons or spin–orbit coupling", "program": "dft", "known_error": "In our tests on 54 crystals with direct gaps over 1.2 eV, it missed the refractive index measured below the gap by 3% on average, while Abbe numbers were about a quarter too high, and absorption near the edge was often only half the measured."}, "notes": ["If p, d or f levels of Tl form a band edge, spin–orbit coupling mixes them, which can brighten a weak or forbidden transition, though not one that parity forbids, and can shrink the spread between polarisations.", "The onsets share the error of HSE06's gap. In our tests on ten halides of Tl or Pb, HSE06 without spin–orbit coupling missed the measured gap by 0.3 eV on average, either way.", "In our tests on five halides of Tl or Pb, HSE06's gap with the coupling was 0.4 to 1.0 eV narrower than the measured one.", "Coordinates of k are in the reciprocal axes of the conventional cell.", "The remaining notes are on the crystal's structure and ground state.", "r²SCAN+rVV10 puts Cu's and Ag's filled d levels too high, so such a compound's gap is typically 1 to 2 eV too narrow, and can close.", "With spin–orbit coupling a gap in r²SCAN+rVV10 is usually too narrow, so it needn't be nearer the real one than the gap without."], "caution": "Some of these results are doubtful; see the notes after them.", "structure": {"cell": {"a": 6.323, "c": 27.43}, "sites": [["Tl", "3a", 0, 0, 0], ["Ag", "3b", 0, 0, 0.5], ["B", "6c", 0, 0, 0.2531], ["Br", "6c", 0, 0, 0.3263], ["Br", "18f", 0.0218, 0.3141, 0.7711]], "relaxed_in": "r²SCAN+rVV10", "starting_structure": "a calculated one from the Alexandria database"}, "values": {"refractive_index_at_long_wavelengths": 2.01, "electronic_permittivity": 4.03, "refractive_index_at_589_nm": 2.06, "refractive_index_at_589_nm_by_polarisation": {"across c": 2.06, "along c": 2.05}, "birefringence_at_long_wavelengths": 0.007, "birefringence_at_589_nm": 0.008, "abbe_number": 28, "onset_of_direct_absorption_at_1_per_μm_eV": 4.97, "onset_above_band_gap_eV": 0.36, "onset_of_direct_absorption_at_10_per_μm_eV": 5.4, "direct_absorption_at_589_nm_per_μm": 0, "efficiency_of_an_ideal_solar_cell_0.5_μm_thick_by_direct_absorption_percent": 0.0}, "ground_state": {"method": "r²SCAN+rVV10", "program": "dft", "energy_above_hull_meV_per_atom": 10, "magnetic_order": "none"}, "notes_on_the_results": {"notes": ["Every transition is moved up by 0.81 eV, which makes the least direct gap 4.74 eV, as in HSE06. The band gap in HSE06 is 4.61 eV, and without phonons nothing is absorbed between the two.", "The transition across r²SCAN+rVV10's least direct gap, at the zone-boundary point k = (0, 0, 1.5), is forbidden or nearly so: its Kane energy 2|p|²/m is under 0.01 eV. The first transition at that point whose mean Kane energy is 1 eV or more lies 0.39 eV higher.", "Some polarisation reaches 1 per μm at 4.96 eV, and at 5.05 eV all of them do, a spread of 0.09 eV. By axis, it is first reached at 4.96 eV across c and 5.05 eV along c.", "Up to 12 eV, the mean ε₂, smoothed by 0.1 eV, has peaks of 5.1 at 6.0 eV, 6.2 at 7.1 eV, 4.9 at 9.2 eV and 5.2 at 11.1 eV.", "Spin–orbit coupling, which is left out, narrows the least direct gap by 0.31 eV, and may move the onsets by as much."]}, "run_times": {"this_property": ["HSE06 single point with band energies (12 atoms, 25 k-points, bands at 5 k-points): 31 s on 16 vCPUs (Intel Xeon).", "r²SCAN+rVV10 single point with independent-particle optics (12 atoms, 49 k-points, 105 bands, k·p interpolation between the k-points): 61 s on 4 vCPUs (Intel Xeon).", "r²SCAN+rVV10 single point with independent-particle optics (12 atoms, 49 k-points, 1 k-point for the optics, 29 empty bands): 40 s on 4 vCPUs (Intel Xeon).", "Together these used 15 vCPU-minutes."]}}